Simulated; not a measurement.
{"formula": "KGdO2", "space_group": "R-3m", "property": "orbital make-up of the electronic states", "method": {"name": "r²SCAN, with Löwdin's projections of the states", "program": "our DFT code", "known_error": "In our tests on 61 crystals, our DFT code and VASP agreed within 0.05 eV on a centre and 1 point on a share nine times in ten, but another choice of orbitals often changes a share by 10 to 60% of itself, and typically moves a centre by 0.1 eV, or by 0.3 for an early metal's d and 0.7 for a metal's p."}, "notes": ["Our DFT code projects the states on free atoms' orbitals, made orthogonal by Löwdin's method, and our own script averages over energy, so counts and shares are approximate.", "A shell's centre is the mean energy of the middle 80% of its filled states, over all its element's atoms, and its marks are the means around their 10% and 90% points. Its count includes its share of the bonds, so a formally empty shell has one too.", "What a shell has below the lowest energy that is counted, as in the 2s bands of N, O and F, is left out, so its count can be short.", "r²SCAN puts Gd's filled 4f states about 3 eV too high, and its empty ones too low.", "Energies are from the valence-band top, and states are counted down to −12 eV, or −17 for K 3p. A shell may have gaps between its marks, so its centre is a mean and needn't be a level. Weight in a distant band can pull a mark far out, and the centre too.", "The shares of the highest filled and the lowest empty state are means over any states that are degenerate with them. Those within 0.3 eV can differ, since a flatter band nearby can outweigh that state.", "The rest of the states lies in shells that aren't named, such as most elements' outer s, or in no orbital, as between the atoms. Most metals' empty p shells aren't projected on, so their neighbours' counts and shares take in part of that weight.", "The d shell of Gd is wide enough to take in part of the neighbours' states, so its weight in the filled states can be too high.", "These states are calculated without spin–orbit coupling, which would split Gd 4f.", "The remaining notes are on the crystal's structure and ground state.", "The gap in r²SCAN is typically 20 to 30% too narrow, by our tests.", "r²SCAN can choose the wrong magnetic order, or give one to a crystal that really has none."], "values": {"filled_shells": {"K 3p": {"electrons_per_atom": 6.0, "centre_eV": -12.41, "lower_mark_eV": -12.7, "upper_mark_eV": -12.3}, "Gd 5d": {"electrons_per_atom": 1.2, "centre_eV": -1.75, "lower_mark_eV": -2.4, "upper_mark_eV": -0.8}, "Gd 4f": {"electrons_per_atom": 7.1, "centre_eV": -1.99, "lower_mark_eV": -2.3, "upper_mark_eV": -1.2}, "O 2p": {"electrons_per_atom": 5.0, "centre_eV": -1.26, "lower_mark_eV": -2.3, "upper_mark_eV": -0.3}}, "shares_within_0.3_eV_of_the_valence_band_top_percent": {"O 2p": 80, "Gd 4f": 15, "Gd 5d": 1, "the rest": 4}, "shares_within_0.3_eV_of_the_conduction_band_bottom_percent": {"Gd 5d": 60, "Gd 4f": 7, "O 2p": 7, "the rest": 26}, "shares_of_the_highest_filled_state_percent": {"O 2p": 82, "Gd 4f": 16, "the rest": 2}, "shares_of_the_lowest_empty_state_percent": {"Gd 5d": 65, "O 2p": 7, "the rest": 28}}, "structure": {"cell": {"a": 3.517, "c": 18.623}, "sites": [["K", "3a", 0, 0, 0], ["Gd", "3b", 0, 0, 0.5], ["O", "6c", 0, 0, 0.2296]], "relaxed_in": "r²SCAN", "starting_structure": "a calculated one from the Materials Project"}, "ground_state": {"method": "r²SCAN", "program": "our DFT code", "energy_above_hull_meV_per_atom": 0, "magnetic_order": "antiferromagnetic"}, "notes_on_the_results": {"notes": ["The highest energy at which K 3p holds most of the states is −12.18 eV, and the next band begins 9.35 eV above that."]}, "run_times": {"this_property": ["Our DFT code, r²SCAN single point with density of states (8 atoms, 256 k-points, 2,304-point k-mesh for the density of states, spin-polarised): 75 s on 16 vCPUs (Intel Xeon)."]}}